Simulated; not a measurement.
{"formula": "La2ScIr4Ge3", "space_group": "P-4m2", "property": "electric field gradients and quadrupole couplings", "method": {"name": "r²SCAN", "program": "dft", "known_error": "These runs use's own PAW data, which differ from the ground state's."}, "notes": ["The gradients are for atoms at rest. Vzz is the tensor's principal value of largest size. A coupling is the size of eQVzz/h, for the isotope's tabulated quadrupole moment Q (Stone, IAEA, INDC(NDS)-0833, 2021). A site's number counts its element's sites in the structure's order.", "Spin–orbit coupling is left out, which can move the gradients at and beside Ir. In our tests it moved some heavy elements' by next to nothing, and Bi's in Bi₂Se₃ by over half."], "caution": "Some of these results are doubtful; see the notes after them.", "structure": {"cell": {"a": 4.191, "c": 10.948}, "sites": [["La", "2g", 0, 0.5, 0.259], ["Sc", "1a", 0, 0, 0], ["Ir", "1c", 0.5, 0.5, 0.5], ["Ir", "1d", 0, 0, 0.5], ["Ir", "2g", 0, 0.5, 0.8513], ["Ge", "1b", 0.5, 0.5, 0], ["Ge", "2g", 0, 0.5, 0.6227]], "relaxed_in": "r²SCAN", "starting_structure": "a calculated one from the Alexandria database"}, "values": {"sites": {"La": {"Vzz_1e21_V_per_m2": 6.69, "asymmetry": 0.82, "isotope": "139La", "quadrupole_coupling_size_MHz": 33.3, "highest_NQR_line_MHz": 6.63}, "Sc": {"Vzz_1e21_V_per_m2": 1.38, "asymmetry": 0.0, "isotope": "45Sc", "quadrupole_coupling_size_MHz": 7.34, "highest_NQR_line_MHz": 1.57}, "Ir1": {"Vzz_1e21_V_per_m2": 12.6, "asymmetry": 0.0, "Vzz_axis": "along c", "isotope": "191Ir", "quadrupole_coupling_size_MHz": 248, "highest_NQR_line_MHz": 124}, "Ir2": {"Vzz_1e21_V_per_m2": 7.45, "asymmetry": 0.0, "Vzz_axis": "along c", "isotope": "191Ir", "quadrupole_coupling_size_MHz": 147, "highest_NQR_line_MHz": 73.5}, "Ir3": {"Vzz_1e21_V_per_m2": 40.1, "asymmetry": 0.09, "Vzz_axis": "at right angles to c", "isotope": "191Ir", "quadrupole_coupling_size_MHz": 791, "highest_NQR_line_MHz": 396}, "Ge1": {"Vzz_1e21_V_per_m2": 1.44, "asymmetry": 0.0, "isotope": "73Ge", "quadrupole_coupling_size_MHz": 6.82, "highest_NQR_line_MHz": 1.14}, "Ge2": {"Vzz_1e21_V_per_m2": -4.4, "asymmetry": 0.11, "isotope": "73Ge", "quadrupole_coupling_size_MHz": 20.9, "highest_NQR_line_MHz": 3.47}}}, "ground_state": {"method": "r²SCAN", "program": "dft", "energy_above_hull_meV_per_atom": 18, "magnetic_order": "none"}, "notes_on_the_results": {"notes": ["By Löwdin's projections in the DFT code, Ir1's d orbitals hold 8.08 electrons, and dxy + dx²−y² − (dxz + dyz)/2 − dz² is −0.19, with z along the axis of Vzz; Ir2's d orbitals hold 8.06 electrons, and dxy + dx²−y² − (dxz + dyz)/2 − dz² is −0.14, with z along the axis of Vzz; Ir3's d orbitals hold 8.16 electrons, and dxy + dx²−y² − (dxz + dyz)/2 − dz² is −0.08, with z along the axis of Vzz. These counts move charge from anions to cations, so they compare only between sites with like neighbours, and to about 0.03 electron. A positive imbalance makes Vzz more positive, but uneven p orbitals, which aren't counted, often outweigh it.", "The gradient at Ir1, Ir2 and Ir3 is less sure than the known error says.", "At La, Sc, Ge1 and Ge2, a coarser mesh of k-points may change the gradient by up to a quarter, or by 0.04 × 10²¹ V/m² where it is small.", "Where the asymmetry is near 1, Vzz's sign and axis say little."]}, "run_times": {"this_property": ["r²SCAN single point with electric field gradients (10 atoms, 1,960 k-points): 4.3 min on 4 vCPUs (Intel Xeon).", "r²SCAN single point with electric field gradients on a coarser k-mesh as a check (10 atoms, 968 k-points): 50 s on 4 vCPUs (Intel Xeon).", "r²SCAN single point (10 atoms, 432 k-points): 33 s on 4 vCPUs (AMD EPYC).", "Together these used 23 vCPU-minutes."]}}